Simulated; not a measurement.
{"formula": "NdBi2O4Br", "space_group": "P4/mmm", "property": "large polarons", "method": {"name": "r²SCAN, by Fröhlich's model and Feynman's solution of it, from the band masses, the Born charges and the vibrations at Γ", "program": "our DFT code", "known_error": "In our tests on six simple semiconductors and halides, the electrons' coupling lay within 20% of the value that follows from measurements in five (listed by Devreese, arXiv:cond-mat/0004497) and was half of it in CuCl (whose measured phonon we took from memory), and holes, edges of d or f bands and compounds of Pb, Bi or Po weren't tested; none of those tests used our PAW files with 4f in the core."}, "notes": ["Spin–orbit coupling is left out. Where an edge is made of the levels of Bi or Br, other than s levels, it can change that carrier's mass severalfold, and the other values change with the mass.", "With 4f held in the core, the band edges are those of the other electrons, and the real crystal may have a 4f level between them.", "Masses are in electron masses, at the polar phonons' energy from each band edge, and α is the Fröhlich coupling. The model leaves out short-range forces, which can trap a carrier whatever its α.", "The remaining notes are on the crystal's structure and ground state.", "Nd is calculated as trivalent, with its 4f electrons held in the core, so their moment and levels are left out. Its PAW file is pslibrary's, regenerated with an added f projector that was set by agreement with VASP.", "The gap in r²SCAN is typically 20 to 30% too narrow, by our tests.", "With spin–orbit coupling a gap in r²SCAN is usually too narrow, so it needn't be nearer the real one than the gap without.", "The ground state's values with spin–orbit coupling are our DFT code's without it, plus the changes that VASP finds in r²SCAN, since our DFT code can't add it with our PAW files that hold 4f electrons in the core."], "caution": "The crystal's structure or ground state is in some doubt; see the notes after the results.", "structure": {"cell": {"a": 3.945, "c": 9.344}, "sites": [["Nd", "1a", 0, 0, 0], ["Bi", "2h", 0.5, 0.5, 0.272], ["O", "4i", 0, 0.5, 0.1571], ["Br", "1b", 0, 0, 0.5]], "relaxed_in": "r²SCAN", "starting_structure": "a measured one from the Crystallography Open Database"}, "values": {"electron_frohlich_coupling": 1.5, "electron_polaron_binding_meV": 64, "electron_polaron_mass_m_e": 0.37, "hole_frohlich_coupling": 3.0, "hole_polaron_binding_meV": 132, "hole_polaron_mass_m_e": 2.2, "mean_longitudinal_polar_phonon_meV": 42}, "ground_state": {"method": "r²SCAN", "program": "our DFT code", "energy_above_hull_meV_per_atom": 0, "magnetic_order_without_4f_moments": "none"}, "notes_on_the_results": {"notes": ["ε∞ is 5.46 and ε₀ is 28.8, and 1/ε∞ − 1/ε₀, as a mean over directions, is 0.147. The longitudinal polar modes that screen most lie between 12 and 64 meV. One mean stands for them only roughly.", "Electrons, at Γ: the conductivity mass is 0.28, and α uses ⟨√m⟩² = 0.28. Summed over the polar modes, α is 1.50, and with a mean phonon of 42 meV the length √(ħ/2mω) is 17.9 Å. The polaron is bound by 63.8 meV, and its mass is 0.37.", "Holes, at R: the conductivity mass is 1.1, and α uses ⟨√m⟩² = 1.1. Summed over the polar modes, α is 3.00, and with a mean phonon of 42 meV the length √(ħ/2mω) is 8.9 Å. The polaron is bound by 132 meV, and its mass is 2.2. With the band's anisotropy, the coupling adds to the polaron's mass, to first order, as α = 3.46 would in a round band. By direction and band, the masses run from about 0.55 to 2.9 or more, so one mass stands for them only roughly.", "Each band within 0.12 eV of an edge is calculated out to 0.4 Å⁻¹ from it, and interpolated smoothly between the calculated directions. The conductivity mass is from the carriers' mean squared speed in those bands, by Boltzmann's weights. Their kT is set to two fifths of the phonons' energy, so that a parabolic band's current would be carried at that energy.", "For the coupling and the range of masses, a band is taken as a parabola in each direction, which understates α and the polaron's mass where it flattens further out. Where it doesn't reach the phonons' energy, the parabola is fitted where it comes nearest to that, and is rough. In the coupling, a split-off band counts by its Boltzmann factor at 300 K, or is left out if it's over 0.04 eV away and flat in some direction. A polaron's mass is the conductivity mass times the factor that Feynman's whole solution gives for the ellipsoid that best fits its band.", "The remaining notes are on the crystal's structure and ground state.", "The ground state's band edges weren't searched for again with spin–orbit coupling, so its gap with that may be too wide."]}, "run_times": {"this_property": ["Our DFT code, r²SCAN DFPT Γ-point phonons, permittivity and Born charges with their ground state (8 atoms, 100 k-points, 400-point k-mesh for the field's response in a reduced basis, 1,176-point k-mesh for the sum of the electric susceptibility): 61 s on 16 vCPUs (AMD EPYC).", "Our DFT code, r²SCAN single point with band energies, 3 runs (8 atoms, 64 k-points): from 5 s (bands at 7 k-points) to 8 s (bands at 56 k-points) on 4 vCPUs (AMD EPYC), summing to 20 s.", "Our DFT code, r²SCAN single point with band energies (8 atoms, 64 k-points, bands at 169 k-points): 27 s on 16 vCPUs (Intel Xeon).", "Together these used 25 vCPU-minutes."]}}